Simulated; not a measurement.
{"formula": "ZrIrSn", "space_group": "P-62m", "property": "surface energy and work function", "of": {"face": "(1 0 -1 0)", "termination": "Zr, with Ir at 0.39 Å beneath it as cut"}, "method": {"name": "r²SCAN on a slab", "program": "dft", "known_error": "In our r²SCAN tests, work functions were 0.2 eV too low on average and up to 0.7 (37 faces of 16 crystals), and five elements' mean surface energies within 21% of measurement; compounds' are untested."}, "notes": ["The surface stress is rough: in our test on one face of a metal, it went from 0.8 to 1.9 N/m with the mesh and the thickness.", "The cut breaks 14.6 Zr–Ir (2.92 Å), 14.6 Zr–Sn (3.10 Å) and 7.3 Ir–Sn (2.72 Å) bonds per nm², for the two new faces together.", "The slab is bare and stoichiometric. A learned potential (PET-OMat) chose its cut and starting positions, from which r²SCAN relaxed it. A reconstruction may have been missed, and no other thickness was tried.", "The values leave out spin–orbit coupling.", "The remaining notes are on the crystal's structure and ground state.", "A real form can lie above another if it is made at high pressure or temperature. DFT can also misrank two forms, as r²SCAN puts rutile above anatase, and hcp Co above bcc."], "structure": {"cell": {"a": 7.314, "c": 3.745}, "sites": [["Zr", "3f", 0.3956, 0, 0], ["Ir", "1a", 0, 0, 0], ["Ir", "2d", "1/3", "2/3", 0.5], ["Sn", "3g", 0.7336, 0, 0.5]], "relaxed_in": "r²SCAN", "starting_structure": "a measured one from the Crystallography Open Database", "slab": {"atoms": 18, "thickness_A": 12.7, "surface_cell": {"a": 3.75, "b": 7.31, "gamma": 90.0}}}, "values": {"surface_energy_J_per_m2": 1.71, "work_function_eV": 3.95, "tensile_surface_stress_averaged_over_directions_N_per_m": 1.7, "outer_atoms_move_out_from_slab_middle_A": {"Zr": -0.26}}, "ground_state": {"method": "r²SCAN", "program": "dft", "energy_above_hull_meV_per_atom": 18, "magnetic_order": "none"}, "notes_on_the_results": {"notes": ["The remaining notes are on the crystal's structure and ground state.", "The crystal lies 18 meV per atom above another structure of this formula, one from the Materials Project in space group P-62c."]}, "run_times": {"this_property": ["The learned potential PET-OMat, first guess at the structure, which DFT may not use (9 atoms): 8 s on 4 vCPUs (Intel Xeon).", "The learned potential PET-OMat, screening and relaxations of candidate slabs, 3 runs (at most 112 atoms): from 24 s (1 face) to 4.8 min (11 faces) on 16 vCPUs, summing to 5.9 min.", "r²SCAN relaxation in a fixed cell (36 atoms, 25 k-points, cell with vacuum, 6 steps): 6 s on one H100 GPU.", "r²SCAN relaxation in a fixed cell, 2 runs (cell with vacuum, 5 steps): 20 s (27 atoms, 25 k-points) and 26 s (18 atoms, 50 k-points) on 16 vCPUs (AMD EPYC).", "r²SCAN single point, 4 runs: from 29 s (9 atoms, 1,152 k-points) to 4.1 min (36 atoms, 49 k-points, cell with vacuum) on 4 vCPUs, summing to 9.3 min.", "r²SCAN single point, 2 runs (cell with vacuum): 22 s (27 atoms, 64 k-points) and 27 s (18 atoms, 120 k-points) on 16 vCPUs (AMD EPYC).", "Together these used 2.6 vCPU-hours and 6 s of an H100.", "These runs were for 3 cuts of its faces together."]}}